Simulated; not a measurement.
{"formula": "Sr2LaPd4Sn3", "space_group": "P-4m2", "property": "optical response and colour of a metal", "method": {"name": "r²SCAN", "program": "dft", "known_error": "In our tests on 21 metals, its reflectance near 633 nm missed the measured one by 4 percentage points in the median, but by 19 to 28 in copper, TiN and AuAl₂, and in an earlier test by 38 in VN."}, "notes": ["The spectrum is that of independent particles, without local fields or spin–orbit coupling. The free electrons' damping isn't calculated, but taken as 0.1 eV. The transitions between bands are smeared by 0.1 eV, and their lifetimes, which would smooth peaks and dips, are left out.", "A reflectance is a flat surface's at normal incidence, and the colour is that of its mirror reflection in daylight. They and ε are means over polarisations. The film is free-standing and has that mean ε, and the sunlight is AM1.5G. The sphere is far smaller than the wavelength, and a value for a range is a mean over photon energy.", "r²SCAN misplaces the f levels of La, so the transitions from or to them are unreliable.", "The lowest plasmon is taken as the first energy at which ε₁ rises through zero with an ε₂ under 2, or under 5 if that zero is sharp. The strongest peak of energy loss can lie far higher. Over 8 eV ε₁ often grazes zero, so the plasmon can be many eV wide, and another zero could have counted. Its energy hasn't been tested against measurement."], "structure": {"cell": {"a": 4.74, "c": 11.083}, "sites": [["Sr", "2g", 0, 0.5, 0.2786], ["La", "1a", 0, 0, 0], ["Pd", "1c", 0.5, 0.5, 0.5], ["Pd", "1d", 0, 0, 0.5], ["Pd", "2g", 0, 0.5, 0.8531], ["Sn", "1b", 0.5, 0.5, 0], ["Sn", "2g", 0, 0.5, 0.6156]], "relaxed_in": "r²SCAN", "starting_structure": "a calculated one from the Alexandria database"}, "values": {"unscreened_plasma_energy_of_free_electrons_eV": 3.08, "least_unscreened_plasma_energy_over_polarisations_eV": 1.73, "polarisation_of_plasmon_and_onset": "across c", "lowest_plasmon_eV": 11.9, "interband_onset_eV": null, "reflectance_percent": {"450 nm": 41, "550 nm": 48, "633 nm": 49, "650 nm": 51}, "permittivity_at_633_nm": {"ε1": -3.2, "ε2": 9.7}, "interband_ε2": {"0.5 eV": 52, "0.75 eV": 42, "1 eV": 31, "1.25 eV": 24, "1.5 eV": 22, "2 eV": 9.7, "3 eV": 7.9, "5 eV": 6.6}, "plasmonic_quality_−ε1/ε2_at_633_nm": 0.33, "colour_CIELAB": {"L*": 75, "a*": -2, "b*": 6, "C*": 7}, "sunlight_absorbed_by_an_opaque_piece_percent": 45, "daylight_through_a_10_nm_film_percent": 40, "width_of_hyperbolic_range_eV": 0.0, "absorption_of_a_small_sphere_in_water_um2_per_um3": {"400 to 700 nm": 25, "700 to 1350 nm": 8.0}, "mean_interband_ε2_from_800_to_2500_nm": 32}, "ground_state": {"method": "r²SCAN", "program": "dft", "energy_above_hull_meV_per_atom": 55, "magnetic_order": "none"}, "notes_on_the_results": {"notes": ["The free electrons' plasma energy is 3.08 eV (3.6 across c and 1.7 along c). The plasmon is given for light polarised across c, where the crystal conducts best. That polarisation's ε₁ first rises through zero at 1.82 eV, but with an ε₂ of 10 that is too damped to count as a plasmon. The lowest zero that is sharp, or has little loss, is the plasmon at 11.90 eV.", "For light polarised across c, the ε₂ of the transitions between bands is already over 1 at 0.3 eV, the lowest energy that is looked at, so no onset is given. A clear window, in which it stays under 1 just above the plasmon, is looked for only where the plasmon lies under 5 eV.", "At 633 nm, by axis, ε is 2.1 + 9.1i across c and −14 + 11i along c. Depending on the polarisation, it reflects 37% across c and 74% along c, a contrast of 38 points by the unrounded values.", "The absorption of a small sphere of it in water has no strong, clear peak between 0.5 and 5 eV, but rises to 72 μm² per μm³ by 5 eV. The sphere's plasmon needs ε₁ near −3.5 and a small ε₂.", "From 1.83 eV to 2.98 eV, ε₁ is negative for one polarisation and positive for another, and that is the widest of several such stretches. But to count as hyperbolic it has to be larger in size than ε₂ in both, and no such range is 0.05 eV wide. Within that stretch it comes nearest at 2.04 eV, where ε is 3.1 + 10i across c and −12 + 11i along c."]}, "run_times": {"this_property": ["r²SCAN single point with independent-particle optics (10 atoms, 256 k-points, 128-point k-mesh for the optics, 188 bands, k·p interpolation between the k-points): 2.9 min on 4 vCPUs (AMD EPYC)."]}}